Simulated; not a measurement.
{"fragment": "cyclo[CH(SiCl3)CHCHCHCH]", "formula": "SiC5H5Cl3", "face": "C54-TiSi₂(131)", "about": "Part of a network of reactions for the thermal atomic layer deposition of TiSi2 on itself. The slab was cut from the crystal at rev-vdW-DF2's lattice (a = 4.805, b = 8.267, c = 8.541 Å), and is 7.5 Å thick, with its lowest 50% of atoms held and Si and Ti outermost. In rev-vdW-DF2 its surface energy is 10% above that of the lowest face that was tried, (111), at chemical potentials midway between those of the film's equilibria with its two neighbouring solids. In rev-vdW-DF2's tests of this slab with Cl, CO and an adatom, a finer k-mesh than the energies' moved an energy of adsorption by up to 0.01 eV (0.8%), a wider cell (where the site was the same) by 0.008 eV (0.5%), and more held layers by 0.01 eV (0.7%), where the percentages are of those energies' mean size. By rev-vdW-DF2's static energies this ending would take up more Si even at the film's Si-poor limit, so a lone fragment here binds to a face that would probably be partly covered. The film is taken to be this form of the crystal, though it may grow in another, or be amorphous.", "method": "Plane-wave PAW DFT. rev-vdW-DF2 made the structures and vibrations, from starts that learned potentials proposed, and r²SCAN+rVV10, optB88-vdW and RPBE are single points on those structures. optB88-vdW is close kin to rev-vdW-DF2, so their agreement shows little, and RPBE has no dispersion, so it binds large fragments too weakly. A star marks what is adsorbed. Each fragment is alone in its cell on a clean face, where a film that grows is crowded and rough. Energies are electronic, with no zero-point energy unless they say so. The slab is Ti24Si48, with its lowest 36 atoms held, in a cell of 1.11 nm² by 25 Å, with a dipole correction. Its k-mesh is 2×2 shifted for structures and 3×3 shifted for energies, which are extrapolated from a Gaussian smearing of 0.2 eV. Each energy had a search for lower electronic states. rev-vdW-DF2's also tested for a magnet, and the other methods have spin only where it found one. Free molecules and solids were relaxed in rev-vdW-DF2 too, in cells and meshes of their own, and each method has one cutoff for them and the slab. Atoms count as bonded within 1.22 times the sum of their covalent radii plus 0.1 Å, and hollows of different stacking aren't told apart. Wavenumbers are with the slab held still, so by the reduced mass the stretch of a bond to one of its atoms is too low, by up to about half where that atom is much the lighter.", "search": "The learned potential PET-MAD relaxed 112 starts, which were made by bringing the free molecule down onto the face, so a form that lies behind a barrier isn't among them. It then tried 96 changes to the lowest. Another learned potential relaxed 144 more starts. DFT relaxed 5 of the proposed structures.", "known_errors": ["Against 9 binding energies of H, O and small molecules on Ru, Rh and Ir, derived from measurements, the mean absolute error was 0.33 eV (29% of the mean size) in rev-vdW-DF2, 0.49 (43%) in r²SCAN+rVV10, 0.33 (29%) in optB88-vdW and 0.29 (25%) in RPBE. In rev-vdW-DF2, all of them were too strong. RPBE's error is mostly that of NH₃ and two alkanes, which it binds too weakly or not at all. In rev-vdW-DF2, 7 differences between them of over 0.2 eV (0.61 on average) were 25% off, and 100% had the right sign. So rev-vdW-DF2 missed our pass mark (0.2 eV and 25%, with differences under 50% off and 85% right in sign). Trends between faces are barely tested. No measured case had a halogen, a precursor or a large ligand, or was on Mo or a compound.", "A random 75 early fragments were searched again, about three times as hard and from another seed. In rev-vdW-DF2 that found a state over 0.1 eV lower (3% of a mean formation energy) in 6 of them, by at most 0.8 eV. The larger ones among them had had about 50 to 65 starts on PET-MAD, where later ones have 112."], "adsorption_energy_eV": {"reaction": "cyclo[CH(SiCl3)CHCHCHCH](g) → cyclo[CH(SiCl3)CHCHCHCH]*", "rev-vdW-DF2": -1.9, "r²SCAN+rVV10": -1.91, "optB88-vdW": -1.9, "RPBE": -0.2, "range": "1.71 eV, 116% of their mean size (0.01 eV without RPBE)", "signs": "agree"}, "formation_energy_eV": {"reaction": "3 HCl(g) + SiH4(g) + 5 CH4(g) → cyclo[CH(SiCl3)CHCHCHCH]* + 11 H2(g)", "rev-vdW-DF2": 1.54, "r²SCAN+rVV10": 2.17, "optB88-vdW": 1.42, "RPBE": 4.31, "range": "2.89 eV, 122% of their mean size (0.75 eV without RPBE)", "signs": "agree"}, "desorption": {"about": "Whole, by detailed balance with an ideal gas, assuming that every collision sticks with no barrier, on 15 sites a nm². It may react sooner. The adsorbate's atoms vibrate harmonically on a rigid slab, with imaginary modes and those under 50 cm⁻¹ raised to that, which understates the entropy of what is loosely bound.", "°C": [200, 300, 400], "rev-vdW-DF2_zero_point_change_on_adsorbing_eV": -0.02, "free_energy_of_adsorption_at_10_Pa_eV": {"rev-vdW-DF2": [-0.46, -0.16, 0.14], "r²SCAN+rVV10": [-0.47, -0.17, 0.13], "optB88-vdW": [-0.46, -0.16, 0.14]}, "log10_rate_constant_per_s": {"rev-vdW-DF2": [-1.1, 2.3, 4.7], "r²SCAN+rVV10": [-1.2, 2.2, 4.6], "optB88-vdW": [-1.1, 2.4, 4.7], "range": [0.1, 0.2, 0.1]}, "unbound_at_this_structure_or_too_weakly_bound_for_a_rate_in": ["RPBE"]}, "in_rev-vdW-DF2": {"bonded": "Cl to 1 Ti; C to 1 Si and 1 Ti; C to 1 Ti (×3)", "bonds_to_the_slab_Å": {"Cl4–Ti(s)": [2.64], "C7–Si(s)": [2.13], "C7–Ti(s)": [2.57], "C9–Ti(s)": [2.35], "C11–Ti(s)": [2.32], "C13–Ti(s)": [2.34]}, "own_bonds_Å": {"Cl1–Si2": 2.05, "Si2–Cl3": 2.05, "Si2–Cl4": 2.15, "Si2–C5": 1.88, "C5–C7": 1.54, "C7–C9": 1.5, "C9–C11": 1.4, "C5–C13": 1.51, "C11–C13": 1.43}, "bader_charge_e": -0.98, "bader_charges_e": {"Cl1": -0.72, "Si2": 2.7, "Cl3": -0.72, "Cl4": -0.75, "C5": -0.7, "C7": -0.45, "C9": -0.17, "C11": -0.13, "C13": -0.24}, "work_function_eV": {"clean": 4.38, "with_it": 4.17}, "d_band_centre_of_the_bonded_atoms_when_clean_eV": 0.95, "largest_move_of_a_slab_atom_Å": 0.19, "wavenumbers_cm-1": "13 42 50 73 91 100 122 151 170 207 241 254 290 315 381 459 513 563 589 688 724 739 751 794 862 871 936 977 1015 1041 1058 1128 1176 1233 1252 1335 1406 2512 2987 3068 3109 3138", "poses_and_their_eV_above_it_on_the_structures_mesh": [["Cl to 1 Ti; C to 1 Si and 1 Ti; C to 1 Ti (×3)", 0.0], ["Cl to 1 Ti; C to 1 Ti (×3); C to 1 Si and 1 Ti", 0.0], ["Cl to 1 Ti (×2); C to 1 Si; C to 1 Si and 1 Ti", 0.2]], "structure_Å": "Cl1 0.00 0.00 4.55; Si2 1.25 -1.29 3.55; Cl3 2.39 -2.33 4.90; Cl4 -0.04 -2.74 2.64; C5 2.18 -0.52 2.12; H6 1.62 -1.06 1.30; C7 2.05 1.00 1.90; H8 1.26 1.50 2.48; C9 3.42 1.55 2.13; H10 3.62 2.60 2.35; C11 4.32 0.49 2.30; H12 5.38 0.61 2.53; C13 3.68 -0.75 2.01; H14 4.13 -1.72 2.24; Ti(s) 0.14 -2.72 0.00; Si(s) 1.22 1.62 0.04; Ti(s) 3.77 0.52 0.05"}, "doubts": ["Some of these results are doubtful; see the notes after them."], "notes_on_the_results": {"doubts": ["In DFT 1 of its 5 starts didn't stay whole, and the lowest of those became cyclo[C(SiCl3)CHCHCHCH]* + H*, so this minimum may be a high and short-lived one, whose energy is no guide to how strongly the face binds it."]}, "run_times": ["a search for a fragment's poses with the learned potential PET-MAD (86 atoms): 754 s on 16 vCPUs (AMD EPYC).", "relaxations with a learned potential, and not DFT (86 atoms): 33 s on one shared H100.", "rev-vdW-DF2 relaxation of a slab, 6 runs (72 to 86 atoms): 31 to 205 s each on 16 vCPUs (AMD EPYC, Intel Xeon).", "rev-vdW-DF2 single point on a slab, with a search for lower electronic states, 3 runs (72 to 86 atoms): 14 to 344 s each on 16 vCPUs (AMD EPYC).", "r²SCAN+rVV10 single point on a slab, with a search for lower electronic states, 2 runs (72 to 86 atoms): 95 to 104 s each on 16 vCPUs (AMD EPYC).", "optB88-vdW single point on a slab, with a search for lower electronic states, 2 runs (72 to 86 atoms): 31 to 113 s each on 16 vCPUs (AMD EPYC, Intel Xeon).", "RPBE single point on a slab, with a search for lower electronic states, 2 runs (72 to 86 atoms): 33 to 40 s each on 16 vCPUs (AMD EPYC, Intel Xeon).", "rev-vdW-DF2 force constants of an adsorbate by finite differences in the DFT code, 3 runs (86 atoms): 460 to 984 s each on 16 vCPUs (AMD EPYC, Intel Xeon)."]}